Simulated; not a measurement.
{"formula": "CaCrO3", "space_group": "P-1", "property": "relaxed structure and formation energy", "method": {"name": "r²SCAN+U (U = 1 eV on Cr)", "program": "dft", "known_error": "On oxides and halides with a U in our tests, it missed measured formation enthalpies by 0.03 eV per atom and volumes by 1% on average. Its competing phases and elements may have used any of our builds. Put on one zero, their energies agreed within 0.13 meV per atom in nine of ten, but about one magnetic run in fifty ended in another state."}, "notes": ["A learned potential took the relaxation's first steps, and DFT finished it. No distortion of lower symmetry was looked for, except any that an order of spins or orbitals brings, so the crystal may be unstable against one.", "The hull is built from a list of measured and predicted phases of these elements, in the same method. Most of those were relaxed by a learned potential and then loosely by DFT, which in a few left the potential's cell as it was.", "The energies of the metals with a U, and of O₂, F₂ and Cl₂, each have a shift that is fitted to measured formation enthalpies.", "A label such as O1 counts that element's sites, in the structure's order.", "The formation energy is relative to fcc Ca, Cr's fitted energy and O₂'s fitted energy.", "r²SCAN+U can choose the wrong magnetic order, or give one to a crystal that really has none."], "caution": "Some of these results are doubtful; see the notes after them.", "structure": {"cell": {"a": 5.12, "b": 5.214, "c": 5.689, "alpha": 92.33, "beta": 113.9, "gamma": 118.86}, "sites": [["Ca", "2i", 0.2263, 0.3598, 0.0987], ["Cr", "2i", 0.1845, 0.8293, 0.5236], ["O", "2i", 0.0426, 0.98, 0.7199], ["O", "2i", 0.2505, 0.568, 0.7134], ["O", "2i", 0.3334, 0.8196, 0.2761]], "relaxed_in": "r²SCAN+U (U = 1 eV on Cr)", "before_relaxation": {"source": "a calculated one from the Alexandria database", "space_group": "P-1", "cell": {"a": 5.202, "b": 5.279, "c": 5.787, "alpha": 92.06, "beta": 114.39, "gamma": 118.73}, "sites": [["Ca", "2i", 0.227, 0.3591, 0.0986], ["Cr", "2i", 0.183, 0.83, 0.5216], ["O", "2i", 0.0369, 0.9771, 0.7193], ["O", "2i", 0.2516, 0.5679, 0.7159], ["O", "2i", 0.3337, 0.8147, 0.2771]]}}, "values": {"formation_energy_eV_per_atom": -2.588, "energy_above_hull_meV_per_atom": 97, "band_gap_eV": 0.67, "gap_is_direct": false, "least_direct_gap_eV": 0.74, "density_g_per_cm3": 4.0, "volume_Å3_per_atom": 11.62, "magnetic_order": "ferromagnetic", "kind_of_order_is_decided_in_this_method": true, "net_moment_μB_per_formula_unit": 2.0, "dimensions_of_bonding": 3, "is_polar": false, "nearest_neighbours_Å": {"Cr–O": 1.85, "Ca–O": 2.25}, "neighbours": {"Ca": "6 O at 2.25 to 2.51 Å [CaO₆ octahedron, uneven bonds, angles 65 to 108°; 2 more O at 3.20 to 3.24 Å]", "Cr": "6 O at 1.85 to 2.04 Å [CrO₆ octahedron, uneven bonds, angles 75 to 105°]", "O1": "2 Cr at 1.88 and 2.04 Å and 2 Ca at 2.25 and 2.38 Å", "O2": "2 Cr at 1.85 and 1.99 Å (100° apart) and 2 Ca at 2.27 and 2.51 Å", "O3": "2 Cr at 1.86 and 1.98 Å (101° apart) and 2 Ca at 2.27 and 2.44 Å"}, "shortest_distances_of_other_pairs_Å": {"Cr–Cr": 2.95, "Ca–Cr": 3.1, "Ca–Ca": 3.14}, "lowest_mixture_of_other_formulas": [{"formula": "CaCr2O4", "space_group": "Pnma", "share_of_atoms": 0.467, "formation_energy_eV_per_atom": -2.708, "structure_is_from": "the Materials Project"}, {"formula": "CaCrO4", "space_group": "I4_1/amd", "share_of_atoms": 0.4, "formation_energy_eV_per_atom": -2.456, "structure_is_from": "the Materials Project"}, {"formula": "CaO", "space_group": "Fm-3m", "share_of_atoms": 0.133, "formation_energy_eV_per_atom": -3.293, "structure_is_from": "the Materials Project"}], "energy_above_that_mixture_meV_per_atom": 97}, "notes_on_the_results": {"notes": ["Through its 6 O, Ca shares a face with 1 Cr, edges with 3 Ca, and corners with 9 Cr. Through its 6 O, Cr shares a face with 1 Ca, edges with 3 Cr, and corners with 9 Ca.", "Another structure of this formula, one from the Materials Project in space group Pnma, lies 52 meV per atom below the crystal. That structure has a formation energy of −2.639 eV per atom and 10.5 Å³ per atom, and is listed with 20 atoms in its primitive cell. On its own mesh of k-points, that structure's gap is 0.7 eV in r²SCAN+U (a full calculation may find another magnetic order, and a gap that differs by about 1 eV). The Materials Project or the COD lists a sample in that space group.", "Occupations of the d shells' natural orbitals, out of 1 for each spin, with U = 1 eV on Cr: Cr, majority 0.97, 0.96, 0.43, 0.41, 0.36 and minority 0.33, 0.30, 0.21, 0.14, 0.13.", "The electrons with a U may settle in several states, and this is the lowest that a search found in this cell.", "The band gap is indirect, from a point near k = (0.21, −0.54, 0.47) to a point near k = (0.18, −0.41, 0.09). Both edges of the gap belong to the majority spin. The least direct gap within one spin lies at a point near k = (0.14, −0.48, 0.38). Here k is in the reciprocal axes of the conventional cell.", "In our tests on oxides of tetravalent or pentavalent Cr, so narrow a gap in r²SCAN with a U was typically a quarter of HSE06's. So it may be several times too narrow, though the only one that we could set against measurement was too wide."]}, "run_times": {"relaxation_and_ground_state": ["The learned potential PET-OMat, first guess at the structure, which DFT may not use (10 atoms): 15 s on 4 vCPUs (AMD EPYC).", "r²SCAN+U single point, 8 runs (10 atoms): from 9 s (5×5×5 k-mesh, light settings) to 22 s (5×5×5 k-mesh, spin-polarised, light settings) on 4 vCPUs, summing to 2.1 min.", "r²SCAN+U single point, 22 runs (spin-polarised): from 6 s (10 atoms, 144 k-points, light settings) to 20 s (10 atoms, 384 k-points) on 16 vCPUs, summing to 3.9 min.", "r²SCAN+U search for the lowest filling of the orbitals, 2 runs (10 atoms, 3×3×3 k-mesh, spin-polarised, light settings): 9 to 13 s each on 4 vCPUs (Intel Xeon).", "r²SCAN+U relaxation (10 atoms, 180 k-points, spin-polarised, 8 steps): 29 s on 16 vCPUs (AMD EPYC).", "r²SCAN+U single point with band energies, 3 runs (10 atoms, 384 k-points, spin-polarised): from 16 s (bands at 15 k-points) to 31 s (bands at 547 k-points) on 16 vCPUs (AMD EPYC), summing to 64 s.", "Together these used 99 vCPU-minutes."]}}